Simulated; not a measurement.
{"formula": "KMoSbO5", "space_group": "P2_1/c", "property": "lattice thermal conductivity", "of": {"temperature_K": 300}, "method": {"name": "the phonons' Boltzmann equation with three-phonon, four-phonon and isotope scattering, and wave-like tunnelling between branches, on forces from r²SCAN", "program": "The DFT code, phono3py 4.13 and FourPhonon 1.3, with our own scripts for the force constants", "known_error": "In our tests near 300 K, some in PBEsol, crystals that were too anharmonic for this method or had imaginary modes came out at 0.3 to 4 times the measured value."}, "notes": ["The crystal is taken as perfectly ordered, and any mixing of its elements on one kind of site, as in a solid solution, would usually lower the conductivity, and greatly if their masses differ widely.", "Wavevectors q are in the reciprocal axes of the conventional cell.", "The values leave out spin–orbit coupling.", "The remaining notes are on the crystal's structure and ground state.", "In a wide-gap oxide of Ti, V, Nb, Ta, Mo or W, the gap in r²SCAN is typically 0 to 15% below the measured edge of absorption, by our tests."], "caution": "Some of these results are doubtful; see the notes after them.", "structure": {"cell": {"a": 9.209, "b": 11.311, "c": 5.721, "beta": 107.58}, "sites": [["K", "4e", 0.1108, 0.1463, 0.0437], ["Mo", "4e", 0.2128, 0.5885, 0.0679], ["Sb", "4e", 0.4655, 0.1645, 0.7849], ["O", "4e", 0.0592, 0.6507, 0.14], ["O", "4e", 0.1643, 0.5685, 0.7532], ["O", "4e", 0.2622, 0.0537, 0.7179], ["O", "4e", 0.3577, 0.2385, 0.4668], ["O", "4e", 0.3796, 0.6805, 0.1668]], "relaxed_in": "r²SCAN", "starting_structure": "a calculated one from the Materials Project"}, "values": {"conductivity_W_per_m_K": null}, "ground_state": {"method": "r²SCAN", "program": "dft", "energy_above_hull_meV_per_atom": 0, "magnetic_order": "none"}, "notes_on_the_results": {"notes": ["The conductivity isn't settled, since the calculation gives its phonons a mean width of 9.0% of their frequencies, which is too wide for the method, whose limit is 8%. That width may be the method's error, since the crystal has stiff bonds, with phonons up to 960 cm⁻¹, and where such bonds swing, as in a molecular ion, this method can overstate four-phonon scattering. Without four-phonon scattering, whose calculated rates are unsure once they are so high, the mean width would be 4.0%. The fitted force constants give no imaginary phonon.", "The solution itself came to 0.84 W/(m K), as a mean over directions. That and the figures below may be far off, and count as no values. In our tests, crystals that were too anharmonic mostly came out at 0.4 to 0.9 times their measured conductivities, but CuI at 4 times. The force constants were fitted to the forces in 70 randomly displaced supercells, with Born charges found by perturbation theory with r²SCAN.", "By direction, the solution came to 0.81 W/(m K) along a, 0.88 along b and 0.81 along c, and its principal values are 0.80, 0.83 and 0.88. The lowest lies 34° from c.", "The heat capacity is 1.83 MJ/(m³ K). In displacements as large as classical thermal motion's, the cubic forces are 15% of the harmonic ones. The strongest bonds set that figure, which says little of a loosely held atom. Over all the modes, most of which carry little heat, the phonons' widths are on average 9.0% of their frequencies, and would be 4.0% without four-phonon scattering. Four-phonon collisions make 32% of the scattering of those that carry the heat.", "Half of the heat is carried by phonons below 36 cm⁻¹, and nine tenths below 683, in a spectrum that reaches 960 and whose widest gap runs from 383 to 465. Half is carried by free paths of over 3.9 nm, in modes that hold 1.2% of the heat capacity. Half is carried by phonons that are faster than 1.8 km/s, and half by those that live longer than 2.5 ps. These medians follow whichever modes still carry the heat, so more scattering can raise them.", "By frequency, in steps of 100 cm⁻¹ from zero, the shares of the heat are 64, 9, 5, 4, 1, 1, 6 and 7%, with 2% above 800. By branch, counted from the lowest at each wavevector, the first 6 carry 21, 21, 12, 2, 1 and 1%, and the other 90 together 41%.", "These are the 8 modes with the largest shares of the heat on this mesh of 225 wavevectors, each with its number of equivalent wavevectors, its frequency, speed and lifetime, and their joint share: branch 2 at q = (0, 1/5, 1/9), ×4, 20 cm⁻¹, 2.2 km/s, 11 ps, 2.3%; branch 2 at q = (1/5, 0, −1/9), ×2, 17 cm⁻¹, 1.9 km/s, 23 ps, 2.3%; branch 1 at q = (1/5, 1/5, −1/9), ×4, 18 cm⁻¹, 1.9 km/s, 14 ps, 2.3%; branch 2 at q = (0, 1/5, 0), ×2, 15 cm⁻¹, 2.5 km/s, 15 ps, 2.1%; branch 2 at q = (0, 0, 1/9), ×2, 15 cm⁻¹, 2.2 km/s, 16 ps, 2.0%; branch 2 at q = (1/5, 1/5, −1/9), ×4, 23 cm⁻¹, 2.1 km/s, 9.4 ps, 1.9%; branch 3 at q = (0, 1/5, 0), ×2, 17 cm⁻¹, 2.8 km/s, 10 ps, 1.8%; branch 1 at q = (1/5, 1/5, 0), ×4, 15 cm⁻¹, 1.7 km/s, 13 ps, 1.8%. The modes nearest Γ also stand for the longer waves that the mesh misses, so their shares, and those of the lowest frequencies, depend on the mesh. The four-phonon rates are sampled at random, so the lifetime and share of a mode that is scattered mostly that way can be far off.", "It would be 39% higher without four-phonon scattering, the same with one isotope of each element, and the same by relaxation times. Tunnelling between modes gives 46% of it, or 0.39 W/(m K), which is left out of the shares of the heat above. Our own correction for the longest sound waves, which phono3py's mesh samples poorly, gives 7% of the conductivity. In grains of 100 nm, whose walls scatter every phonon, it is 0.79 W/(m K), or 94% as much. That includes 0.39 W/(m K) of tunnelling, which was calculated again with the walls' scattering added to the modes' widths. Of the heat in those grains, tunnelling aside, half is carried below 44 cm⁻¹ and nine tenths below 730, and the lowest three branches carry 50%. With tunnelling, the conductivity within such a grain is 0.76 W/(m K) along a, 0.84 along b and 0.76 along c. Tunnelling isn't calculated again for the mean values without four-phonon scattering and with one isotope of each element, but is held at 0.39 W/(m K).", "By the fitted force constants, the lowest optical mode at Γ is 43 cm⁻¹, with 54% of its kinetic energy on Sb and 31% on O; and the lowest mode of the waves that double the cell, at q = (0, 1/2, 0), is 24 cm⁻¹, with 38% of its kinetic energy on Sb, 28% on O, 23% on Mo and 11% on K. Under 40 cm⁻¹ the fit can be off by tens of cm⁻¹, and can hide a weak instability. A mode can be low because its atoms are heavy, so these shares needn't show which atom is held most loosely.", "At 300 K its phonons are strongly damped. Heat then also shifts their frequencies, which is left out, and can change the value by a third or more. The widths and the four-phonon share may be too high, and the conductivity too low, since the crystal has stiff bonds, with phonons up to 960 cm⁻¹, and where such bonds swing, as in a molecular ion, this method can overstate four-phonon scattering.", "A separate calculation of its harmonic spectrum, by frozen waves, found no imaginary mode at its own wavevectors."]}, "run_times": {"this_property": ["Drawing of randomly displaced supercells: 4 s on 4 vCPUs (Intel Xeon).", "r²SCAN single point, 72 runs: from 9 s (128 atoms, 1 k-point) to 77 s (160 atoms, 4 k-points) on 16 vCPUs, summing to 32 min.", "r²SCAN single point, 2 runs (96 atoms, 1 k-point): 24 to 33 s each on 4 vCPUs (Intel Xeon).", "r²SCAN DFPT permittivity and Born charges with their ground state (32 atoms, 24 k-points, further k-points of its own for the field's response): 42 s on 16 vCPUs (Intel Xeon).", "phono3py and FourPhonon, phonon Boltzmann transport with three-phonon scattering and randomly sampled four-phonon processes, after a fit of force constants to given forces (32 atoms, 225 three-phonon q-points): 16 min on 16 vCPUs (Intel Xeon).", "Together these used 13 vCPU-hours."]}}